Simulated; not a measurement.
{"formula": "Y4Zr3O12", "space_group": "P1", "property": "spin–orbit splittings at the band edges", "method": {"name": "r²SCAN with spin–orbit coupling", "program": "dft", "known_error": "In our tests on 11 semiconductors with no atom heavier than tellurium, r²SCAN's split-off energies were typically 5% under the measured ones (in Carrier and Wei, arXiv:cond-mat/0403409), while its gaps are usually too narrow, and its spin splittings have had only one test against measurement (Sakano et al., arXiv:1205.3005)."}, "notes": ["The bands, and so the gap, were made self-consistent with spin–orbit coupling, with no atom moved.", "Coordinates of k are in the reciprocal axes of the conventional cell.", "The remaining notes are on the crystal's structure and ground state.", "The gap in r²SCAN is typically 20 to 30% too narrow, by our tests."], "caution": "The crystal's structure or ground state is in some doubt; see the notes after the results.", "structure": {"cell": {"a": 6.373, "b": 6.394, "c": 6.392, "alpha": 98.85, "beta": 99.26, "gamma": 99.69}, "sites": [["Y", "1a", 0, 0, 0], ["Y", "1a", 0.0912, 0.2527, 0.5551], ["Y", "1a", 0.3928, 0.7812, 0.7246], ["Y", "1a", 0.5581, 0.0796, 0.2558], ["Zr", "1a", 0.3122, 0.5295, 0.1651], ["Zr", "1a", 0.7021, 0.3934, 0.8627], ["Zr", "1a", 0.8401, 0.7004, 0.4696], ["O", "1a", 0.0188, 0.3544, 0.954], ["O", "1a", 0.106, 0.9509, 0.679], ["O", "1a", 0.1141, 0.5733, 0.4223], ["O", "1a", 0.2724, 0.2283, 0.2738], ["O", "1a", 0.2769, 0.8077, 0.0493], ["O", "1a", 0.3815, 0.4461, 0.8044], ["O", "1a", 0.5209, 0.783, 0.4239], ["O", "1a", 0.6262, 0.0795, 0.9188], ["O", "1a", 0.6447, 0.4837, 0.1815], ["O", "1a", 0.7534, 0.3165, 0.5493], ["O", "1a", 0.7715, 0.7043, 0.7838], ["O", "1a", 0.8764, 0.9546, 0.2981]], "relaxed_in": "r²SCAN", "starting_structure": "a calculated one from the Materials Project"}, "values": {"r²SCAN_gap_without_the_coupling_eV": 4.84, "r²SCAN_gap_with_the_coupling_eV": 4.83, "valence_top_at": "Γ", "conduction_bottom_at": "zone-boundary point k = (−0.5, 0.5, 0.5)", "valence_spin_splitting_meV": 0, "valence_spin_splitting_coefficient_α_eV_Å": "under 0.05", "conduction_spin_splitting_meV": 0, "conduction_spin_splitting_coefficient_α_eV_Å": "under 0.05"}, "ground_state": {"method": "r²SCAN", "program": "dft", "energy_above_hull_meV_per_atom": 7, "magnetic_order": "none"}, "notes_on_the_results": {"notes": ["Without the coupling, neither edge is a threefold level that lies clear of the other bands, so no split-off energy is given.", "Spins at the valence edge: the band's two branches lie within 1 meV of each other. Near Γ they have no splitting that is linear in k, or one with a coefficient under 0.05 eV Å.", "Spins at the conduction edge: the band's two branches lie within 1 meV of each other. Near the zone-boundary point k = (−0.5, 0.5, 0.5) they have no splitting that is linear in k, or one with a coefficient under 0.05 eV Å.", "The remaining notes are on the crystal's structure and ground state.", "The crystal lies 7 meV per atom above another structure of this formula, one from the Materials Project in space group P-1."]}, "run_times": {"this_property": ["r²SCAN+SOC single point with band energies (19 atoms, 48 k-points, with a search for the band edges over many further k-points): 70 s on 16 vCPUs (AMD EPYC)."]}}